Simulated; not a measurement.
{"formula": "Sc4C2As", "space_group": "Cmcm", "property": "plasma frequency and Fermi velocity", "method": {"name": "r²SCAN", "program": "The DFT code and BoltzTraP2 26.3.1", "known_error": "In our tests on 28 metals, its plasma frequencies missed the measured ones by 13% in the median and were mostly too high, most of all in the magnets Fe and FeSn, at 1.7 and 2.6 times the measured."}, "notes": ["BoltzTraP2 interpolated the bands from 430 irreducible k-points. The sums over the Fermi surface are at 300 K, without spin–orbit coupling. The plasma frequency is Drude's, unscreened. All electrons are taken to have one mean free path λ, which isn't calculated. Correlations that make electrons heavier are left out.", "These are the figures of the magnetic order that is given, and can change much with that order.", "The remaining notes are on the crystal's structure and ground state.", "r²SCAN can give a metal moments that are too large, or that the real one lacks, and can choose the wrong order."], "caution": "Some of these results are doubtful; see the notes after them.", "values": {"plasma_frequency_eV": 1.2, "rms_fermi_velocity_1e5_m_per_s": 2.2, "resistivity_times_mean_free_path_1e-16_ohm_m2": 92.7, "lowest_plasma_frequency_eV": 0.2, "highest_plasma_frequency_eV": 1.5, "resistivity_times_mean_free_path_along_best_axis_1e-16_ohm_m2": 54.4, "resistivity_times_mean_free_path_along_worst_axis_1e-16_ohm_m2": null}, "structure": {"cell": {"a": 3.494, "b": 11.178, "c": 11.552}, "sites": [["Sc", "4a", 0, 0, 0], ["Sc", "4c", 0, 0.4307, 0.25], ["Sc", "8f", 0, 0.2626, 0.606], ["C", "8f", 0, 0.3656, 0.0599], ["As", "4c", 0, 0.1117, 0.25]], "relaxed_in": "r²SCAN", "starting_structure": "a calculated one from the Open Quantum Materials Database"}, "ground_state": {"method": "r²SCAN", "program": "dft", "energy_above_hull_meV_per_atom": 0, "magnetic_order": "antiferromagnetic", "kind_of_order_is_decided_in_this_method": false}, "notes_on_the_results": {"notes": ["The plasma frequency is 1.50 eV along a, 1.42 along b and 0.20 along c, with a root mean square of 1.20. On their own k-mesh, these sums have 0.18 states per eV and atom at the Fermi level.", "The resistivity times λ is 54.4 × 10⁻¹⁶ Ω m² along a, 74.0 along b and 2100 along c, with a harmonic mean of 92.7. A product of over 999 isn't given as a value, since it is only rough, and the k-mesh's noise can make it far too low.", "In this method it has few carriers, whose number rests on a slight overlap of the bands, so these figures are only rough.", "The remaining notes are on the crystal's structure and ground state.", "The magnetic order is undecided, since the lowest states are too close to rank with confidence."]}, "run_times": {"this_property": ["r²SCAN single point with band energies, 5 runs (14 atoms, 450 k-points, spin-polarised): from 58 s (bands at 68 k-points) to 1.8 min (bands at 430 k-points) on 16 vCPUs (AMD EPYC), summing to 7.2 min.", "BoltzTraP2, band interpolation and Boltzmann transport, 3 runs (14 atoms, 12 bands): from 3 s (68 irreducible k-points) to 6 s (430 irreducible k-points) on 4 vCPUs (AMD EPYC), summing to 13 s.", "Together these used 1.9 vCPU-hours."]}}